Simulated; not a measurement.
{"formula": "Ba2MgB6O12", "space_group": "R-3", "property": "Seebeck coefficient against doping and temperature", "of": {"carriers": "holes"}, "method": {"name": "Boltzmann equation at a constant relaxation time, on HSE06's bands with spin–orbit coupling, as our own script fitted them to its levels and r²SCAN's", "program": "The DFT code and BoltzTraP2 26.3.1"}, "notes": ["BoltzTraP2 interpolated the bands from 102 k-points that symmetry leaves distinct, and misses further points near the edges by about 1 meV.", "Each mass is that of one parabolic band with as many holes and the same conductivity or Seebeck coefficient.", "While one sign of carrier conducts, the coefficient depends on how the relaxation time changes with energy, and not on its length. The second set of values has scattering in proportion to the density of states, which in doped crystals missed measurements by more, nearly always falling short, and sometimes had the wrong sign.", "Doping only moves the Fermi level in the static crystal's bands, which is crude at 10²¹ per cm³. Phonon drag and polarons are left out, and whether the crystal can be so doped or so heated isn't calculated.", "The remaining notes are on the crystal's structure and ground state.", "The gap in r²SCAN is typically 20 to 30% too narrow, by our tests."], "caution": "Some of these results are doubtful; see the notes after them.", "structure": {"cell": {"a": 7.079, "c": 16.611}, "sites": [["Ba", "6c", 0, 0, 0.2114], ["Mg", "3a", 0, 0, 0], ["B", "18f", 0.0563, 0.2245, 0.5885], ["O", "18f", 0.005, 0.7674, 0.0794], ["O", "18f", 0.0534, 0.2153, 0.4113]], "relaxed_in": "r²SCAN", "starting_structure": "a measured one from the Crystallography Open Database"}, "values": {"net_doping_per_cm3": [1e+18, 1e+19, 1e+20, 1e+21], "seebeck_coefficient_microvolt_per_K": {"300 K": [729, 530, 331, 129], "600 K": [770, 572, 373, 171], "900 K": [795, 597, 398, 198]}, "seebeck_coefficient_with_scattering_by_density_of_states_microvolt_per_K": {"300 K": [720, 521, 322, 120], "600 K": [761, 562, 364, 162], "900 K": [787, 589, 390, 190]}, "seebeck_coefficient_by_axis_microvolt_per_K": {"a": {"300 K": [728, 530, 331, 129], "600 K": [769, 571, 372, 170], "900 K": [794, 596, 397, 196]}, "c": {"300 K": [742, 543, 344, 145], "600 K": [797, 598, 400, 202], "900 K": [841, 643, 445, 250]}}, "conductivity_over_relaxation_time_1e18_per_ohm_m_s": {"300 K": [0.0096, 0.096, 0.95, 9.0], "600 K": [0.0075, 0.074, 0.74, 6.8], "900 K": [0.0057, 0.057, 0.56, 5.2]}, "conductivity_over_relaxation_time_by_axis_1e18_per_ohm_m_s": {"a": {"300 K": [0.014, 0.14, 1.4, 13], "600 K": [0.011, 0.11, 1.1, 9.9], "900 K": [0.0083, 0.083, 0.82, 7.5]}, "c": {"300 K": [0.00054, 0.0054, 0.054, 0.54], "600 K": [0.00049, 0.0049, 0.049, 0.47], "900 K": [0.00044, 0.0044, 0.044, 0.43]}}, "fermi_level_below_the_valence_band_top_eV": {"300 K": [-0.17, -0.11, -0.05, 0.03], "600 K": [-0.38, -0.26, -0.14, -0.01], "900 K": [-0.61, -0.43, -0.25, -0.06]}, "conductivity_mass_in_electron_masses": {"300 K": [2.9, 2.9, 3.0, 3.1], "600 K": [3.8, 3.8, 3.8, 4.2], "900 K": [5.0, 5.0, 5.0, 5.5]}, "seebeck_mass_in_electron_masses": {"300 K": [6.2, 6.2, 6.1, 5.0], "600 K": [4.3, 4.3, 4.2, 3.7], "900 K": [3.4, 3.4, 3.4, 3.1]}, "highest_power_factor_over_relaxation_time_1e10_W_per_m_K2_s": {"300 K": 17, "600 K": 20, "900 K": 20}, "doping_at_that_power_factor_per_cm3": {"300 K": 5e+20, "600 K": 8e+20, "900 K": 1e+21}, "seebeck_coefficient_at_that_power_factor_microvolt_per_K": {"300 K": 184, "600 K": 192, "900 K": 198}, "gap_of_these_bands_eV": 7.19}, "ground_state": {"method": "r²SCAN", "program": "dft", "energy_above_hull_meV_per_atom": 0, "magnetic_order": "none"}, "notes_on_the_results": {"notes": ["The bands are r²SCAN's, corrected by a fit to HSE06's own levels at 34 k-points. Near the edges the fit misses a point that is left out of it by about 4 meV, on average.", "The bands have a gap of 7.19 eV, against a gap of 6.10 eV in r²SCAN with spin–orbit coupling.", "Within 0.3 eV of their top, the valence bands have maxima at a point near k = (0.36, 0.35, 0.18) (2 valleys) and at the zone-boundary point k = (0, 0.5, 1) (3 valleys, 0.17 eV lower). Here k is in the reciprocal axes of the conventional cell. Valleys with a barrier of under 15 meV between them count as one.", "The values without an axis are for grains of all orientations side by side. It can conduct under 5% as well along c as it does at best, so the coefficient there is of little use.", "The highest power factor is sought among the dopings of 10¹⁷ to 10²¹ per cm³ that give the coefficient the carriers' own sign, and leave the Fermi level within 0.5 eV of the gap. At 900 K it is still rising at one of those limits."], "on_the_method": {"known_error": "In our only tests with gaps over 1 eV in r²SCAN, on three oxides and TiCoSb, whose gaps reach 2.2 eV, it fell short of all 14 measured coefficients, typically by a third."}}, "run_times": {"this_property": ["r²SCAN+SOC single point with band energies, 5 runs (21 atoms, 50 k-points): from 9 s (bands at 4 k-points) to 38 s (bands at 77 k-points) on 16 vCPUs (AMD EPYC), summing to 1.7 min.", "Gaussian-process model of a hybrid's correction to the bands, 3 runs: 1 to 2 s each on 4 vCPUs (Intel Xeon), summing to 4 s.", "HSE06+SOC single point with band energies, 2 runs (21 atoms, 16 k-points, light settings): 99 s (bands at 12 k-points) and 2.5 min (bands at 18 k-points) on 16 vCPUs (AMD EPYC).", "BoltzTraP2, band interpolation and Boltzmann transport (21 atoms, 15 bands, 102 irreducible k-points): 6 s on 4 vCPUs (Intel Xeon).", "BoltzTraP2, band interpolation and search for valleys (21 atoms, 15 bands, 102 irreducible k-points): 2 s on 4 vCPUs (Intel Xeon).", "Together these used 94 vCPU-minutes."]}}